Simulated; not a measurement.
{"material": "amorphous Hf₉₀Ba₁₀ oxide", "family": "amorphous high-κ oxides", "design": {"base": "Hf", "second": "Ba", "second_percent": 10, "third": null, "third_percent": 0, "fourth": null, "fourth_percent": 0, "nitrogen": 0}, "nominal_atomic_percent": {"Ba": 3.45, "Hf": 31.03, "O": 65.52}, "method": "One cell of this glass, which learned potentials quenched from the melt and DFT then relaxed. One cell's values scatter about the glass's. Springs kept the hot anions from pairing. So fast a quench leaves more disorder than a real glass has, and the composition may really crystallise or unmix. VASP then calculated the cells in r²SCAN+rVV10 at one k-point, without spin. A cell counts as relaxed if no force is over 0.15 eV/Å. A learned potential proposes how the ions follow a strain or a field, and directions in which it slides are pinned. That can leave one cell's modulus a fifth too high. The moduli are Voigt's averages, an upper bound. Neighbours are counted within 1.32 times the cation's usual distance to its three nearest anions, and their means are over the cations. The mean bond length averages each kind of bond's median. The formation energy is from the elements' crystals and molecules, whose runs had their own cutoff and k-meshes, with no correction. The electrons' responses are plain r²SCAN's. The spectrum is of independent electrons on a finer mesh, with the empty bands raised by HSE06's shift. Tauc's line is fitted where α is 30,000 to 200,000 per cm, and no gap is given where it ends well below the cells' lowest transitions. The index is at 633 nm, from ε∞ in a finite field, with that spectrum's dispersion.", "check_against_measurements": {"summary": "Against measurements on dense films and bulk glasses of oxides and oxynitrides, this method's mean error, and its root-mean-square error in a change, were: density 1% low and 5% (45 cases); Young's modulus 18% low and 21% (29 cases); index 1% high and 3% (34 cases); dielectric constant κ 3% low and 37% (76 cases); Tauc gap 13% low and 23% (31 cases, and 1 with no value). Over amorphous materials of all sorts, they were 1% high and 2% for 50 bond lengths, and 1% high and 13% for 53 coordination numbers. No formation energy or thermal conductivity was compared.", "properties": {"density": {"bar": "met", "least_change_taken_as_resolved": "12%"}, "Young's modulus": {"bar": "missed, with an error in a change of 21% (23% among films), against a bar of 11% and 64% for predicting no change", "least_change_taken_as_resolved": "26%"}, "refractive index": {"bar": "missed, with an error in a change of 4.1% among films, against a bar of 3.5% and 19% for predicting no change", "least_change_taken_as_resolved": "7%"}, "dielectric constant κ": {"bar": "missed, with an error in a change of 37% (45% among films), against a bar of 15% and 90% for predicting no change", "least_change_taken_as_resolved": "57%"}, "Tauc gap": {"bar": "missed, with an error in a change of 23%, against a bar of 9% and 39% for predicting no change", "least_change_taken_as_resolved": "26%"}, "mean bond length": {"bar": "missed, with an error in a change of 2.7% among films, against a bar of 2% and 22% for predicting no change", "least_change_taken_as_resolved": "4%"}, "mean coordination number": {"bar": "missed, with an error in a change of 13% (15% among films), against a bar of 10% and 69% for predicting no change", "least_change_taken_as_resolved": "17%"}}}, "atoms_in_the_cell": {"Ba": 4, "Hf": 31, "O": 66}, "density_g_per_cm3": 8.666, "youngs_modulus_gpa": 119.551, "mean_coordination": 6.457, "mean_bond_length_angstrom": 2.218, "formation_energy_ev_per_atom": -3.688, "static_dielectric_constant": 16.203, "refractive_index": 2.022, "tauc_gap_ev": 5.552, "bulk_modulus_gpa": 103.415, "shear_modulus_gpa": 45.723, "electronic_dielectric_constant": 3.976, "hse06_gap_between_levels_at_gamma_ev": 5.324, "failures": [], "structure_from_the_learned_potential": {"cubic_cell_side_angstrom": 11.108, "positions_angstrom": {"Ba": [[1.218, 1.316, 2.468], [10.462, 4.813, 1.105], [2.833, 5.49, 3.609], [9.609, 10.58, 5.768]], "Hf": [[8.954, 2.047, 8.057], [3.093, 3.768, 0.384], [4.076, 9.507, 2.294], [5.219, 2.087, 2.768], [9.724, 5.563, 6.404], [0.368, 2.943, 5.687], [6.588, 2.808, 10.909], [10.969, 10.296, 10.225], [8.073, 5.045, 9.301], [1.238, 8.528, 3.528], [6.398, 10.923, 9.495], [7.029, 7.727, 6.224], [7.683, 8.388, 0.387], [9.444, 7.507, 3.756], [3.484, 2.824, 5.873], [4.782, 6.112, 10.483], [0.928, 1.862, 8.797], [6.863, 9.993, 3.352], [1.341, 5.261, 8.612], [6.367, 4.618, 4.654], [0.99, 8.031, 6.909], [8.786, 0.632, 1.388], [6.971, 5.495, 1.781], [2.031, 7.408, 0.251], [3.912, 8.551, 8.336], [3.403, 0.575, 10.487], [9.287, 8.025, 8.629], [4.832, 5.049, 7.628], [6.416, 1.397, 6.125], [4.194, 10.025, 5.45], [8.831, 2.525, 3.908]], "O": [[8.108, 6.481, 7.654], [5.801, 5.974, 6.11], [9.598, 2.391, 2.041], [6.117, 4.679, 9.299], [6.407, 10.72, 5.324], [5.05, 6.863, 8.547], [5.089, 0.169, 3.078], [7.865, 8.666, 4.528], [4.509, 3.512, 4.1], [2.435, 2.331, 10.205], [3.812, 2.099, 1.346], [1.649, 3.819, 1.647], [3.333, 5.812, 0.801], [7.23, 0.78, 7.952], [8.331, 9.736, 1.791], [10.616, 0.138, 0.831], [9.009, 4.107, 7.693], [5.065, 8.87, 4.043], [5.266, 4.24, 0.615], [3.651, 7.926, 10.362], [10.926, 9.275, 8.074], [8.166, 6.184, 5.046], [9.221, 9.272, 10.246], [0.781, 8.858, 0.086], [5.931, 9.197, 1.603], [8.675, 6.784, 10.199], [10.194, 0.965, 9.323], [7.849, 4.322, 3.218], [2.053, 2.331, 7.186], [9.917, 4.069, 4.932], [8.194, 0.517, 3.398], [2.295, 7.157, 8.106], [10.345, 7.442, 5.708], [0.984, 5.994, 10.467], [5.602, 5.72, 3.248], [3.096, 10.628, 0.975], [0.319, 3.682, 9.301], [5.232, 1.511, 10.082], [2.674, 7.991, 2.154], [3.237, 4.723, 6.556], [6.831, 2.148, 1.654], [7.571, 0.65, 10.869], [0.544, 4.785, 6.67], [10.755, 1.756, 7.127], [8.392, 1.898, 6.056], [10.784, 6.625, 8.088], [4.385, 10.399, 9.169], [8.114, 8.988, 7.329], [0.107, 6.873, 2.893], [8.1, 2.939, 9.616], [2.704, 9.415, 6.86], [10.543, 9.287, 3.761], [1.656, 0.038, 9.531], [1.827, 7.596, 5.097], [4.309, 0.942, 5.912], [8.361, 6.96, 2.051], [5.516, 3.294, 6.676], [6.264, 6.848, 0.425], [2.678, 10.06, 3.896], [6.688, 2.476, 4.381], [3.371, 4.821, 9.371], [6.655, 9.051, 9.923], [7.904, 4.508, 0.281], [5.246, 8.776, 6.779], [1.997, 2.921, 4.538], [10.628, 1.599, 4.429]]}}, "structure_relaxed_by_dft": {"cubic_cell_side_angstrom": 11.1, "positions_angstrom": {"Ba": [[1.22, 1.339, 2.449], [10.443, 4.834, 1.073], [2.808, 5.476, 3.604], [9.577, 10.578, 5.763]], "Hf": [[8.954, 2.052, 8.044], [3.089, 3.779, 0.378], [4.081, 9.5, 2.29], [5.214, 2.089, 2.793], [9.714, 5.553, 6.391], [0.36, 2.923, 5.683], [6.592, 2.811, 10.902], [10.96, 10.283, 10.205], [8.082, 5.037, 9.302], [1.237, 8.53, 3.514], [6.4, 10.919, 9.491], [7.016, 7.717, 6.229], [7.691, 8.377, 0.393], [9.435, 7.513, 3.747], [3.48, 2.828, 5.885], [4.778, 6.119, 10.481], [0.922, 1.847, 8.789], [6.862, 9.984, 3.355], [1.38, 5.236, 8.554], [6.375, 4.638, 4.658], [0.99, 8.023, 6.907], [8.786, 0.624, 1.388], [6.947, 5.485, 1.774], [2.031, 7.39, 0.247], [3.915, 8.546, 8.328], [3.401, 0.58, 10.468], [9.286, 8.013, 8.622], [4.844, 5.031, 7.65], [6.409, 1.403, 6.127], [4.196, 10.022, 5.446], [8.814, 2.527, 3.896]], "O": [[8.101, 6.473, 7.659], [5.782, 5.971, 6.115], [9.588, 2.39, 2.031], [6.124, 4.671, 9.303], [6.39, 10.718, 5.318], [5.05, 6.856, 8.544], [5.081, 0.162, 3.08], [7.853, 8.656, 4.535], [4.503, 3.521, 4.123], [2.418, 2.33, 10.207], [3.815, 2.128, 1.361], [1.636, 3.835, 1.642], [3.336, 5.821, 0.821], [7.231, 0.778, 7.942], [8.333, 9.726, 1.801], [10.615, 0.133, 0.825], [9.015, 4.106, 7.685], [5.063, 8.86, 4.041], [5.267, 4.262, 0.611], [3.64, 7.924, 10.349], [10.915, 9.268, 8.072], [8.14, 6.17, 5.05], [9.214, 9.262, 10.237], [0.772, 8.841, 0.081], [5.936, 9.181, 1.604], [8.702, 6.772, 10.203], [10.187, 0.968, 9.327], [7.836, 4.326, 3.207], [2.034, 2.32, 7.173], [9.891, 4.057, 4.93], [8.184, 0.521, 3.401], [2.305, 7.144, 8.097], [10.327, 7.435, 5.701], [1.029, 5.958, 10.431], [5.594, 5.725, 3.254], [3.114, 10.633, 0.973], [0.312, 3.679, 9.251], [5.226, 1.515, 10.08], [2.668, 7.994, 2.146], [3.195, 4.707, 6.64], [6.816, 2.157, 1.666], [7.565, 0.666, 10.864], [0.542, 4.786, 6.632], [10.747, 1.718, 7.115], [8.387, 1.912, 6.044], [10.796, 6.613, 8.07], [4.388, 10.391, 9.166], [8.109, 8.981, 7.321], [0.101, 6.872, 2.88], [8.093, 2.934, 9.601], [2.704, 9.411, 6.857], [10.529, 9.283, 3.752], [1.656, 0.029, 9.523], [1.822, 7.596, 5.092], [4.302, 0.948, 5.918], [8.35, 6.954, 2.047], [5.505, 3.284, 6.689], [6.278, 6.844, 0.409], [2.676, 10.055, 3.896], [6.683, 2.482, 4.384], [3.4, 4.799, 9.388], [6.658, 9.045, 9.918], [7.899, 4.496, 0.279], [5.247, 8.772, 6.774], [1.999, 2.921, 4.539], [10.619, 1.596, 4.415]]}}, "run_times": ["melt and quench on the learned potential PET-MAD-S 1.6 (with VASP's single points, to correct its pressure), 6 runs (99 to 101 atoms): 4,595 to 8,691 s each on 4 vCPUs (AMD EPYC, Intel Xeon).", "r²SCAN+rVV10 relaxation in VASP, 6 runs (99 to 101 atoms): 330 to 682 s each on 16 vCPUs (AMD EPYC, Intel Xeon).", "r²SCAN response to a field in VASP, 4 runs (99 to 101 atoms): 1,057 to 2,703 s each on 16 vCPUs (AMD EPYC, Intel Xeon).", "r²SCAN+rVV10 force constants in VASP, 4 runs (99 to 101 atoms): 780 to 1,183 s each on 16 vCPUs (AMD EPYC, Intel Xeon).", "r²SCAN+rVV10 elastic constants in VASP, 5 runs (99 to 101 atoms): 961 to 1,916 s each on 16 vCPUs (AMD EPYC, Intel Xeon).", "HSE06 levels in VASP, 4 runs (99 to 101 atoms): 208 to 614 s each on 16 vCPUs (AMD EPYC, Intel Xeon).", "r²SCAN optical spectrum in VASP, 4 runs (99 to 101 atoms): 631 to 825 s each on 16 vCPUs (AMD EPYC, Intel Xeon).", "r²SCAN+rVV10 elastic constants in VASP, with no result: 1,614 s on 16 vCPUs (AMD EPYC)."]}